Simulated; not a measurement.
{"formula": "LaVO4", "space_group": "P2_1/c", "property": "the electronic and static permittivities, Born charges and optical vibrations at Γ", "method": {"name": "the dielectric response, starting from the crystal as relaxed in r²SCAN+D4", "program": "our DFT code", "run_in": "r²SCAN+D4", "as_run": ["Our DFT code calculated the response to a field by perturbation theory in r²SCAN, and the vibrations at Γ from displacements in r²SCAN+D4, for the relaxed crystal."], "by_quantity": ["birefringence: r²SCAN, of the electrons alone, at long wavelengths; in size", "electronic permittivity: r²SCAN", "refractive index: r²SCAN, of the electrons alone, at long wavelengths"], "in_general": "Perturbation theory gives the electronic permittivity and, except in most magnets, the Born charges. Where it can't take the ground state's functional, another stands in. Harmonic vibrations give the ions' part. Against measurements, r²SCAN's electronic permittivity was typically 5% off (HSE06's 2%), at worst 31% high or 66% low, and the top frequency 3%. Across 120 crystals, r²SCAN's static permittivity was typically 4% off below 20, and 21% above. Our DFT code gives the electrons' response and force constants. A repeat uses VASP. Our own scripts take slopes where runs give only forces or Berry phases, impose symmetry and sum rules, find the modes, and apply Gonze and Lee's formulas."}, "notes": ["Our DFT code calculated the response to a field by perturbation theory in r²SCAN, and the vibrations at Γ from displacements in r²SCAN+D4, for the relaxed crystal."], "values": {"electronic_permittivity": "4.22 (in r²SCAN)", "static_permittivity": 14.9, "refractive_index": "2.053 (in r²SCAN)", "birefringence": "0.134 (in r²SCAN)", "lowest_optical_vibration_at_Γ_in_cm⁻¹": 67, "highest_vibration_at_Γ_without_the_longitudinal_shift_in_cm⁻¹": 901, "highest_vibration_at_Γ_with_the_longitudinal_shift_in_cm⁻¹": 948}, "structure": {"cell": {"a": 6.71, "b": 7.267, "c": 8.376, "beta": 125.8}, "sites": [["La", "4e", 0.1742, 0.1567, 0.2774], ["V", "4e", 0.3145, 0.6653, 0.1991], ["O", "4e", 0.1116, 0.6556, 0.614], ["O", "4e", 0.1826, 0.0015, 0.7549], ["O", "4e", 0.3419, 0.6063, 0.0173], ["O", "4e", 0.3895, 0.2209, 0.118]], "relaxed_in": "r²SCAN+D4", "starting_structure": "a measured one from the Crystallography Open Database"}, "notes_on_the_results": {"notes": ["Electronic permittivity ε∞, with the ions held: 4.06 along b, and from 4.02 to 4.57 in the plane of a and c, with a mean of 4.22. Well below the gap and above the vibrations, the mean gives a refractive index of 2.053, and the birefringence is 0.134.", "Born charges in e, as means over directions: La +4.60 (principal values +4.26, +4.46 and +5.08), V +3.78 (principal values +3.30, +3.46 and +4.58), O1 −2.15 (principal values −3.57, −1.74 and −1.15), O2 −2.16 (principal values −3.75, −1.88 and −0.85), O3 −1.99 (principal values −3.58, −1.39 and −1.01), O4 −2.07 (principal values −3.60, −1.83 and −0.79).", "Static permittivity, with the ions free and the cell held: 13.1 along b, and from 13.3 to 18.4 in the plane of a and c, with a mean of 14.9. Of the 10.7 that the ions add to the mean, 2.26 comes from the vibration at 171 cm⁻¹ (kinetic energy 47% La and 43% O), 1.59 from that at 169 cm⁻¹ (36% O, 34% La and 29% V) and 1.36 from that at 131 cm⁻¹ (63% O, 25% La and 12% V). The lowest vibration that adds 0.1 or more is at 80 cm⁻¹ (76% La and 15% O), and adds 0.14. The polar vibrations' mean frequency, weighted by what each adds and taken over inverse squares, is 158 cm⁻¹.", "Optical vibrations at Γ, without the longitudinal shift, run from 67 to 901 cm⁻¹, and number 69. The lowest one's kinetic energy is 71% La and 23% O, and the highest one's 80% O and 20% V. With the field that a long polar wave brings, the highest frequency in any direction is 948 cm⁻¹, and that vibration's kinetic energy is 68% O and 32% V."]}, "run_times": {"this_calculation": ["Our DFT code, r²SCAN+D4 finite-difference Γ-point phonons with their ground state (24 atoms, 36 k-points): 2.8 min on 16 vCPUs (AMD EPYC).", "Our DFT code, r²SCAN DFPT permittivity and Born charges with their ground state (24 atoms, 36 k-points, 36-point k-mesh for the density and further k-points of its own for the field's response): 18 s on 16 vCPUs (AMD EPYC).", "Together these used 50 vCPU-minutes."]}}